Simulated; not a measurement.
{"formula": "SrLa3Co", "space_group": "Cmmm", "property": "electric field gradients and quadrupole couplings", "method": {"name": "r²SCAN", "program": "dft", "known_error": "In our tests on 74 crystals, 83 quadrupole couplings of various elements lay typically 10% from the measured ones, and within 25% four times in five, though small ones can be far off."}, "notes": ["The gradients are for atoms at rest. Vzz is the tensor's principal value of largest size. A coupling is the size of eQVzz/h, for the isotope's tabulated quadrupole moment Q (Stone, IAEA, INDC(NDS)-0833, 2021). A site's number counts its element's sites in the structure's order.", "The remaining notes are on the crystal's structure and ground state.", "r²SCAN puts the magnetic metals Cr, Fe and Co too low in energy beside many of their compounds, so one that has been made can seem unstable, most of all where that element is among its competing phases."], "caution": "Some of these results are doubtful; see the notes after them.", "values": {"sites": {"Sr": {"Vzz_1e21_V_per_m2": -1.97, "asymmetry": 0.21, "isotope": "87Sr", "quadrupole_coupling_size_MHz": 14.5, "highest_NQR_line_MHz": 2.41}, "La1": {"Vzz_1e21_V_per_m2": -4.65, "asymmetry": 0.02, "isotope": "139La", "quadrupole_coupling_size_MHz": 23.2, "highest_NQR_line_MHz": 4.97}, "La2": {"Vzz_1e21_V_per_m2": 1.99, "asymmetry": 0.1, "isotope": "139La", "quadrupole_coupling_size_MHz": 9.91, "highest_NQR_line_MHz": 2.12}, "La3": {"Vzz_1e21_V_per_m2": -1.99, "asymmetry": 0.3, "isotope": "139La", "quadrupole_coupling_size_MHz": 9.91, "highest_NQR_line_MHz": 2.1}, "Co": {"Vzz_1e21_V_per_m2": 2.15, "asymmetry": 0.72, "Vzz_axis": "along c (towards a neighbouring La)", "isotope": "59Co", "quadrupole_coupling_size_MHz": 21.9, "highest_NQR_line_MHz": 4.43}}}, "structure": {"cell": {"a": 8.303, "b": 16.151, "c": 5.484}, "sites": [["Sr", "4i", 0, 0.1232, 0], ["La", "4f", 0.25, 0.25, 0.5], ["La", "4h", 0.2802, 0, 0.5], ["La", "4i", 0, 0.3716, 0], ["Co", "4j", 0, 0.3677, 0.5]], "relaxed_in": "r²SCAN", "starting_structure": "a calculated one from the Alexandria database"}, "ground_state": {"method": "r²SCAN", "program": "dft", "energy_above_hull_meV_per_atom": 101, "magnetic_order": "none"}, "notes_on_the_results": {"notes": ["By Löwdin's projections, Co's d orbitals hold 7.97 electrons, and dxy + dx²−y² − (dxz + dyz)/2 − dz² is +0.02, with z along the axis of Vzz. These counts move charge from anions to cations, so they compare only between sites with like neighbours, and to about 0.03 electron. A positive imbalance makes Vzz more positive, but uneven p orbitals, which aren't counted, often outweigh it.", "At Sr, La1, La2 and La3, a coarser mesh of k-points may change the gradient by up to a quarter, or by 0.04 × 10²¹ V/m² where it is small."]}, "run_times": {"this_property": ["r²SCAN single point with electric field gradients, 2 runs (10 atoms): 21 s (480 k-points) and 40 s (1,080 k-points) on 16 vCPUs (AMD EPYC).", "r²SCAN single point (10 atoms, 240 k-points): 62 s on 4 vCPUs (AMD EPYC).", "Together these used 20 vCPU-minutes."]}}